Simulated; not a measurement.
{"case": "N in place of Si at the interface of GaP on Si(001)", "method": "The results below are calculated by density functional theory, and not measured. Each follows the name of its functional. The learned potential PET-MAD relaxed 135 starting structures. From its lowest and displacements of the best, r²SCAN in our DFT code (PAW, 500 eV, Gaussian smearing of 0.1 eV) relaxed 25 to 0.02 eV/Å on a shifted 3×3 k-mesh, and gave the listed sites' values on 7×7. The cell keeps the clean superlattice's size. HSE06, also in our DFT code, ran on the whole cell at r²SCAN's structures. Its value is its difference from r²SCAN on 3×3, added to r²SCAN's. Taking that on 2×2 instead moves the energies and shifts that are given by up to 0.03 eV. Band edges are the bulk crystal's in the same functional, placed in the cell by the potential at its atoms. A site has spin only where a moment is given, but HSE06 also allows it on the others that have no wide gap. Nothing has spin–orbit coupling.", "check_against_measurements": "Eight partition energies, of B, P and As between Si or Ge and SiGe and of Be and Zn at junctions on GaAs and InP, were compared with values worked out from measured concentrations, after scaling to the measured alloy where that differed. r²SCAN had the preferred side right in all eight and missed them by 0.05 eV (root mean square), and HSE06 by 0.07 eV, against 0.12 eV for guessing no preference. Arsenic was tested only against Ge, and the values on Si are means over two ordered alloys, of which that with 25% Ge gave P no preference. No measurement tested the segregation energies to the interface itself, the shifts, the offsets, any interstitial, any other dopant or host, or any other sort of junction.", "numerical_checks": "In 13 cases at such junctions, r²SCAN single points in VASP came within 0.02 eV of our DFT code's for one segregation energy each and any shift, and a finer k-mesh moved those by up to 0.02 eV. A longer search found no lower site for that energy. In eight more, with Li, Na, Cu, Br, Tl, Pb, Sc and Cd, r²SCAN in VASP came within 0.03 eV.", "limits": "This is one ordered interface at 0 K, with one dopant atom in each cell. It has no steps, dislocations, vacancies, clusters or second phases, which can dominate a real sample, and nothing tests whether so much of the dopant would dissolve.", "interface": "Calculated figures here are r²SCAN's, unless another method is named. The cell is a coherent (001) superlattice of 27 Å of Si and 27 Å of GaP, in the diamond and zinc-blende structures, at r²SCAN's lattice constant of Si (a = 5.444 Å). The GaP is compressed by 0.1% in the plane. Each interface has one plane of Si and Ga in a chequered pattern, between a plane of Si and one of P, which keeps it neutral. The atoms and the period were relaxed in r²SCAN from the ideal lattice's sites. No other arrangement was tried, and there are no dislocations.", "definitions": "The segregation energy is that of the cell with N on the lowest site found at the interface, less that with it on the lowest found in one side's interior, both in place of Si. It is negative where the dopant prefers the interface, which reaches from about 3.4 Å under the boundary to 3.4 Å over it. The boundary is the height at which Si, below, meets GaP. The energies in sites count from that lowest site at the interface. Every cell is neutral and has one dopant, so in an interior too the dopants form a sheet. Its carriers can pass to the other side, 1 to 2 nm away, so that reference isn't a bulk crystal's at a set Fermi level. The shift is the rise that the dopant gives to the bands of GaP against those of Si, from the electrostatic potential at each side's deep atoms, followed along its slope to the boundary. Only one of the cell's two interfaces is doped. An offset is the edge of GaP less that of Si. N was also tried as an interstitial, with DFT only where the potential put that near the lowest. Sites that replace different atoms are compared at the chemical potentials that the crystals Si and GaP set. It wasn't tried in place of Ga or P, where it may lie lower.", "warnings": ["There is no value at a lower density, so how far the results are from a lone dopant's is untested.", "Some of these results are doubtful; see the notes after them."], "dopant_density_in_1e14_per_cm2": 1.69, "segregation_energy_eV": {"from the interior of Si": {"r2SCAN": -0.52, "HSE06": -0.55}}, "band_offset_shift_eV": {"r2SCAN": -0.03, "HSE06": -0.03}, "lowest_site_at_the_interface": {"relaxed_in": "r2SCAN", "place": "the second atomic layer of Si", "sort": "in place of Si", "height_over_the_boundary_A": -1.0, "neighbours": "2 Si at 1.77 to 1.81 Å and 1 Ga at 2.05 Å", "replaces_atom": 73, "moved_off_that_site_A": 0.6, "moment_muB": {"r2SCAN": 1.0}}, "band_offsets_eV": {"r2SCAN": {"clean": {"valence": -0.71, "conduction": 0.36}, "doped": {"valence": -0.74, "conduction": 0.33}}, "HSE06": {"clean": {"valence": -0.76, "conduction": 0.32}, "doped": {"valence": -0.79, "conduction": 0.29}}}, "sites": [{"relaxed_in": "r2SCAN", "place": "the interior of Si", "sort": "in place of Si", "height_over_the_boundary_A": -15.3, "neighbours": "3 Si at 1.83 to 1.86 Å", "replaces_atom": 33, "moved_off_that_site_A": 0.6, "moment_muB": {"r2SCAN": 1.0}, "counts_as_the_interface": false, "energy_eV": {"r2SCAN": 0.52, "HSE06": 0.55}}, {"relaxed_in": "r2SCAN", "place": "the interior of Si", "sort": "as an interstitial", "height_over_the_boundary_A": -15.0, "neighbours": "3 Si at 1.72 to 1.76 Å", "largest_move_of_another_atom_A": 0.7, "moment_muB": {"r2SCAN": 1.0}, "counts_as_the_interface": false, "energy_eV": {"r2SCAN": 0.29}}, {"relaxed_in": "r2SCAN", "place": "the interior of Si", "sort": "in place of Si", "height_over_the_boundary_A": -15.0, "neighbours": "4 Si at 2.03 Å", "replaces_atom": 33, "counts_as_the_interface": false, "energy_eV": {"r2SCAN": 0.56}}, {"relaxed_in": "r2SCAN", "place": "the interior of Si", "sort": "as an interstitial", "height_over_the_boundary_A": -14.2, "neighbours": "2 Si at 1.63 Å", "counts_as_the_interface": false, "energy_eV": {"r2SCAN": 0.44}}, {"relaxed_in": "r2SCAN", "place": "the seventh atomic layer of Si", "sort": "in place of Si", "height_over_the_boundary_A": -8.1, "neighbours": "4 Si at 2.03 Å", "replaces_atom": 53, "counts_as_the_interface": false, "energy_eV": {"r2SCAN": 0.56}}, {"relaxed_in": "r2SCAN", "place": "the third atomic layer of Si", "sort": "in place of Si", "height_over_the_boundary_A": -3.1, "neighbours": "3 Si at 1.83 to 1.87 Å", "replaces_atom": 69, "moved_off_that_site_A": 0.6, "moment_muB": {"r2SCAN": 1.0}, "counts_as_the_interface": true, "energy_eV": {"r2SCAN": 0.6}, "band_offset_shift_eV": {"r2SCAN": 0.09}}, {"relaxed_in": "r2SCAN", "place": "the third atomic layer of Si", "sort": "in place of Si", "height_over_the_boundary_A": -2.7, "neighbours": "4 Si at 2.02 to 2.03 Å", "replaces_atom": 69, "counts_as_the_interface": true, "energy_eV": {"r2SCAN": 0.61}, "band_offset_shift_eV": {"r2SCAN": null}}, {"relaxed_in": "r2SCAN", "place": "the second atomic layer of Si", "sort": "in place of Si", "height_over_the_boundary_A": -1.3, "neighbours": "3 Si at 1.90 to 2.03 Å and 1 Ga at 2.22 Å", "replaces_atom": 73, "counts_as_the_interface": true, "energy_eV": {"r2SCAN": 0.13, "HSE06": 0.16}, "band_offset_shift_eV": {"r2SCAN": null, "HSE06": null}}, {"relaxed_in": "r2SCAN", "place": "the interface", "sort": "as an interstitial", "height_over_the_boundary_A": -1.0, "neighbours": "3 Si at 1.71 to 1.81 Å", "largest_move_of_another_atom_A": 0.7, "moment_muB": {"r2SCAN": 1.0}, "counts_as_the_interface": true, "energy_eV": {"r2SCAN": -0.28, "HSE06": -0.29}, "band_offset_shift_eV": {"r2SCAN": -0.03, "HSE06": -0.03}}, {"relaxed_in": "r2SCAN", "place": "the second atomic layer of Si", "sort": "in place of Si", "height_over_the_boundary_A": -1.0, "neighbours": "2 Si at 1.77 to 1.81 Å and 1 Ga at 2.05 Å", "replaces_atom": 73, "moved_off_that_site_A": 0.6, "moment_muB": {"r2SCAN": 1.0}, "counts_as_the_interface": true, "energy_eV": {"r2SCAN": 0.0, "HSE06": 0.0}, "band_offset_shift_eV": {"r2SCAN": -0.03, "HSE06": -0.03}}, {"relaxed_in": "r2SCAN", "place": "the first atomic layer of Si", "sort": "in place of Si", "height_over_the_boundary_A": -0.3, "neighbours": "1 P at 1.77 Å and 2 Si at 1.86 Å", "replaces_atom": 79, "moved_off_that_site_A": 0.6, "moment_muB": {"r2SCAN": 0.4}, "counts_as_the_interface": true, "energy_eV": {"r2SCAN": 1.19}, "band_offset_shift_eV": {"r2SCAN": null}}, {"relaxed_in": "r2SCAN", "place": "the interface", "sort": "as an interstitial", "height_over_the_boundary_A": -0.3, "neighbours": "2 Si at 1.67 Å", "counts_as_the_interface": true, "energy_eV": {"r2SCAN": -0.16}, "band_offset_shift_eV": {"r2SCAN": null}}], "change_in_an_electrons_potential_energy": {"about": "In r²SCAN, with the dopant on that lowest site: the median over the other atoms in slices of 4 Å, against the deep atoms of Si.", "height_over_the_boundary_A": [-25, -22, -18, -14, -10, -5, -2, 2, 5, 10, 14, 18, 22, 26], "eV": [-0.01, -0.01, 0.0, 0.0, 0.01, 0.02, 0.04, 0.0, -0.01, -0.02, -0.01, -0.01, -0.01, -0.01]}, "why_null": ["For a shift in sites: the doped cell has a partly filled band or bent bands, so that the shift depends on where it's read."], "structures": {"about": "Cartesian positions in Å, both relaxed in r²SCAN. The doped one has the lowest site at the interface, and began from PET-MAD's relaxed structure. Atoms count from 1.", "cell": [[7.6995, 0.0, 0.0], [0.0, 7.6995, 0.0], [0.0, 0.0, 54.4692]], "boundary_z": 26.53, "clean": ["Si 1.954 0.000 0.697", "Si 5.804 3.850 0.697", "Si 5.744 0.000 0.697", "Si 1.895 3.850 0.697", "Si 1.924 1.925 2.053", "Si 5.774 5.775 2.053", "Si 1.924 5.775 2.053", "Si 5.774 1.925 2.053", "Si 3.849 1.946 3.414", "Si -0.001 5.796 3.414", "Si 3.849 5.754 3.414", "Si -0.001 1.904 3.415", "Si -0.001 0.000 4.793", "Si 3.849 3.850 4.792", "Si 3.849 0.000 4.757", "Si -0.001 3.850 4.757", "Si 1.932 0.000 6.136", "Si 5.782 3.850 6.136", "Si 5.766 0.000 6.136", "Si 1.917 3.850 6.136", "Si 1.924 1.925 7.497", "Si 5.774 5.775 7.497", "Si 1.924 5.775 7.497", "Si 5.774 1.925 7.497", "Si 3.849 1.928 8.858", "Si -0.001 5.778 8.858", "Si 3.849 5.772 8.858", "Si -0.001 1.922 8.857", "Si -0.001 0.000 10.221", "Si 3.849 3.850 10.221", "Si 3.849 0.000 10.216", "Si -0.001 3.850 10.216", "Si 1.925 0.000 11.580", "Si 5.775 3.850 11.580", "Si 5.773 0.000 11.580", "Si 1.923 3.850 11.580", "Si 1.924 1.925 12.941", "Si 5.774 5.775 12.941", "Si 1.924 5.775 12.941", "Si 5.774 1.925 12.941", "Si 3.849 1.924 14.302", "Si -0.001 5.774 14.302", "Si 3.849 5.775 14.302", "Si -0.001 1.926 14.302", "Si -0.001 0.000 15.661", "Si 3.849 3.850 15.661", "Si 3.848 0.000 15.665", "Si -0.001 3.850 15.665", "Si 1.921 0.000 17.024", "Si 5.771 3.850 17.024", "Si 5.776 0.000 17.024", "Si 1.927 3.850 17.024", "Si 1.924 1.925 18.385", "Si 5.774 5.775 18.385", "Si 1.924 5.775 18.385", "Si 5.773 1.925 18.385", "Si 3.849 1.917 19.746", "Si -0.001 5.767 19.746", "Si 3.849 5.783 19.746", "Si -0.001 1.933 19.746", "Si -0.001 0.000 21.089", "Si 3.849 3.850 21.089", "Si 3.849 0.000 21.125", "Si -0.001 3.850 21.125", "Si 1.903 0.000 22.467", "Si 5.753 3.850 22.467", "Si 5.795 0.000 22.467", "Si 1.945 3.850 22.467", "Si 1.924 1.925 23.829", "Si 5.774 5.774 23.829", "Si 1.924 5.775 23.829", "Si 5.774 1.925 23.829", "Si 3.849 1.894 25.184", "Si 0.000 5.745 25.184", "Si 3.849 5.803 25.184", "Si -0.001 1.954 25.185", "Ga -0.001 0.000 26.506", "Ga 3.849 3.849 26.506", "Si 3.849 -0.001 26.549", "Si 0.000 3.850 26.549", "P 1.971 0.000 27.891", "P 5.821 3.850 27.890", "P 5.727 0.000 27.891", "P 1.877 3.849 27.891", "Ga 1.924 1.924 29.258", "Ga 5.774 5.775 29.259", "Ga 1.925 5.774 29.259", "Ga 5.774 1.925 29.258", "P 3.849 1.945 30.623", "P 0.000 5.795 30.623", "P 3.850 5.754 30.623", "P -0.001 1.904 30.623", "Ga 0.000 0.000 32.006", "Ga 3.849 3.850 32.006", "Ga 3.849 0.000 31.971", "Ga 0.000 3.850 31.971", "P 1.932 0.000 33.353", "P 5.782 3.850 33.353", "P 5.767 0.000 33.353", "P 1.917 3.850 33.353", "Ga 1.925 1.925 34.718", "Ga 5.774 5.775 34.718", "Ga 1.925 5.775 34.718", "Ga 5.774 1.925 34.718", "P 3.850 1.927 36.082", "P 0.000 5.777 36.082", "P 3.849 5.773 36.082", "P 0.000 1.923 36.082", "Ga 0.000 0.000 37.448", "Ga 3.849 3.850 37.448", "Ga 3.850 0.000 37.445", "Ga 0.000 3.850 37.445", "P 1.925 0.000 38.811", "P 5.775 3.850 38.811", "P 5.774 0.000 38.811", "P 1.924 3.850 38.811", "Ga 1.924 1.925 40.176", "Ga 5.774 5.775 40.176", "Ga 1.924 5.775 40.176", "Ga 5.774 1.925 40.176", "P 3.849 1.925 41.540", "P 0.000 5.774 41.540", "P 3.849 5.775 41.540", "P 0.000 1.926 41.540", "Ga -0.001 0.000 42.903", "Ga 3.849 3.850 42.903", "Ga 3.849 0.000 42.906", "Ga 0.000 3.850 42.906", "P 1.922 0.000 44.269", "P 5.772 3.850 44.269", "P 5.776 0.000 44.269", "P 1.926 3.850 44.269", "Ga 1.924 1.925 45.634", "Ga 5.774 5.775 45.634", "Ga 1.924 5.775 45.634", "Ga 5.774 1.925 45.634", "P 3.849 1.918 46.998", "P -0.001 5.767 46.998", "P 3.849 5.783 46.998", "P -0.001 1.933 46.998", "Ga 0.000 0.000 48.345", "Ga 3.849 3.850 48.345", "Ga 3.849 0.000 48.380", "Ga -0.001 3.850 48.380", "P 1.904 0.000 49.728", "P 5.753 3.850 49.728", "P 5.794 0.000 49.728", "P 1.945 3.850 49.728", "Ga 1.924 1.925 51.093", "Ga 5.774 5.775 51.093", "Ga 1.924 5.775 51.093", "Ga 5.774 1.925 51.092", "P 3.849 1.878 52.460", "P -0.001 5.728 52.461", "P 3.849 5.822 52.461", "P -0.001 1.972 52.460", "Ga -0.001 0.001 53.845", "Ga 3.849 3.850 53.845", "Si 3.849 0.000 53.802", "Si -0.001 3.850 53.802"], "doped": ["Si 1.943 0.006 0.735", "Si 5.793 3.855 0.736", "Si 5.734 0.006 0.737", "Si 1.884 3.855 0.736", "Si 1.904 1.930 2.096", "Si 5.754 5.780 2.096", "Si 1.904 5.781 2.096", "Si 5.754 1.931 2.097", "Si 3.826 1.952 3.462", "Si -0.024 5.802 3.462", "Si 3.826 5.760 3.462", "Si -0.024 1.910 3.462", "Si -0.032 0.006 4.844", "Si 3.817 3.856 4.845", "Si 3.817 0.006 4.810", "Si -0.032 3.856 4.809", "Si 1.897 0.006 6.193", "Si 5.747 3.856 6.192", "Si 5.732 0.006 6.192", "Si 1.882 3.856 6.193", "Si 1.881 1.931 7.558", "Si 5.731 5.781 7.557", "Si 1.880 5.781 7.560", "Si 5.731 1.931 7.557", "Si 3.804 1.934 8.922", "Si -0.048 5.784 8.925", "Si 3.804 5.778 8.923", "Si -0.047 1.929 8.923", "Si -0.056 0.008 10.293", "Si 3.796 3.856 10.290", "Si 3.796 0.007 10.286", "Si -0.057 3.855 10.288", "Si 1.869 0.008 11.652", "Si 5.716 3.854 11.658", "Si 5.715 0.009 11.658", "Si 1.867 3.857 11.651", "Si 1.859 1.933 13.016", "Si 5.709 5.781 13.021", "Si 1.862 5.782 13.015", "Si 5.704 1.931 13.029", "Si 3.771 1.932 14.394", "Si -0.064 5.781 14.380", "Si 3.780 5.782 14.385", "Si -0.064 1.933 14.384", "Si -0.070 0.005 15.744", "Si 3.767 3.863 15.755", "Si 3.764 0.002 15.758", "Si -0.070 3.859 15.749", "Si 1.835 -0.007 17.133", "Si 5.699 3.860 17.104", "Si 5.702 0.011 17.100", "Si 1.843 3.866 17.131", "Si 1.849 1.930 18.478", "Si 5.684 5.788 18.461", "Si 1.807 5.777 18.528", "Si 5.706 1.933 18.462", "Si 3.785 1.923 19.824", "Si -0.149 5.776 19.894", "Si 3.776 5.788 19.835", "Si -0.078 1.940 19.838", "Si -0.119 0.045 21.225", "Si 3.784 3.850 21.170", "Si 3.788 0.010 21.204", "Si -0.148 3.820 21.257", "Si 1.845 0.021 22.526", "Si 5.608 3.748 22.662", "Si 5.673 0.049 22.637", "Si 1.861 3.898 22.494", "Si 1.754 1.978 23.776", "Si 5.784 5.753 23.863", "Si 1.932 5.799 23.876", "Si 5.519 1.869 24.204", "N 4.306 1.764 25.540", "Si 0.019 5.750 25.228", "Si 3.890 5.817 25.202", "Si -0.050 1.955 25.208", "Ga 0.104 0.018 26.529", "Ga 3.982 3.614 26.373", "Si 4.054 0.243 26.414", "Si 0.066 3.833 26.556", "P 2.156 0.087 27.786", "P 5.889 3.818 27.874", "P 5.827 0.017 27.884", "P 2.009 3.789 27.804", "Ga 2.018 1.925 29.249", "Ga 5.848 5.770 29.210", "Ga 2.106 5.791 29.114", "Ga 5.871 1.918 29.265", "P 3.939 1.948 30.615", "P 0.140 5.795 30.499", "P 3.947 5.758 30.591", "P 0.100 1.908 30.608", "Ga 0.103 -0.025 31.946", "Ga 3.938 3.857 31.982", "Ga 3.937 -0.002 31.948", "Ga 0.109 3.876 31.915", "P 2.016 -0.007 33.324", "P 5.885 3.866 33.308", "P 5.868 -0.010 33.308", "P 2.004 3.860 33.327", "Ga 2.001 1.926 34.684", "Ga 5.859 5.777 34.692", "Ga 2.005 5.777 34.700", "Ga 5.868 1.928 34.668", "P 3.934 1.929 36.041", "P 0.077 5.780 36.065", "P 3.931 5.775 36.059", "P 0.077 1.926 36.056", "Ga 0.068 0.005 37.430", "Ga 3.921 3.848 37.422", "Ga 3.922 0.007 37.419", "Ga 0.068 3.851 37.426", "P 1.994 0.006 38.792", "P 5.840 3.851 38.795", "P 5.839 0.005 38.795", "P 1.993 3.851 38.792", "Ga 1.982 1.928 40.164", "Ga 5.830 5.778 40.162", "Ga 1.983 5.778 40.159", "Ga 5.831 1.928 40.166", "P 3.903 1.928 41.534", "P 0.055 5.778 41.529", "P 3.903 5.779 41.532", "P 0.054 1.929 41.532", "Ga 0.044 0.003 42.899", "Ga 3.893 3.854 42.900", "Ga 3.893 0.003 42.903", "Ga 0.044 3.854 42.902", "P 1.963 0.004 44.270", "P 5.814 3.854 44.270", "P 5.818 0.004 44.270", "P 1.967 3.854 44.270", "Ga 1.955 1.929 45.639", "Ga 5.806 5.779 45.639", "Ga 1.956 5.779 45.640", "Ga 5.806 1.929 45.639", "P 3.878 1.922 47.008", "P 0.028 5.772 47.009", "P 3.878 5.787 47.009", "P 0.028 1.937 47.008", "Ga 0.018 0.005 48.360", "Ga 3.868 3.854 48.360", "Ga 3.868 0.005 48.395", "Ga 0.018 3.854 48.395", "P 1.919 0.005 49.748", "P 5.769 3.855 49.748", "P 5.810 0.005 49.748", "P 1.960 3.855 49.748", "Ga 1.929 1.930 51.117", "Ga 5.779 5.780 51.117", "Ga 1.930 5.780 51.117", "Ga 5.779 1.930 51.117", "P 3.851 1.884 52.489", "P 0.002 5.733 52.489", "P 3.851 5.827 52.489", "P 0.002 1.977 52.489", "Ga -0.009 0.005 53.879", "Ga 3.841 3.855 53.879", "Si 3.842 0.005 53.835", "Si -0.008 3.855 53.835"]}, "notes_on_the_results": {"warnings": ["At the interface r²SCAN puts N 0.28 eV lower as an interstitial, so the main values aren't those of its lowest site.", "Inside Si, r²SCAN puts N 0.23 eV lower as an interstitial, so the main value from there isn't counted from its lowest site."]}, "run_times": ["r²SCAN relaxation in our DFT code, 35 runs (160 to 161 atoms): 74 to 431 s each on 16 vCPUs (AMD EPYC, Intel Xeon).", "search of the dopant's sites with the learned potential PET-MAD (160 atoms): 280 s on 16 vCPUs (AMD EPYC).", "r²SCAN single point in our DFT code, 29 runs (2 to 161 atoms): 4 to 515 s each on 16 vCPUs (AMD EPYC, Intel Xeon).", "r²SCAN single point in our DFT code, 7 runs (160 to 161 atoms): 286 to 779 s each on 60 vCPUs (AMD EPYC, Intel Xeon).", "run in our DFT code that needed a larger machine, 3 runs (160 to 161 atoms): 406 to 528 s each on 60 vCPUs (Intel Xeon).", "run in our DFT code that needed a larger machine (160 atoms): 222 s on 16 vCPUs (AMD EPYC).", "HSE06 single point in our DFT code, 5 runs (160 to 161 atoms): 172 to 894 s each on 60 vCPUs (Intel Xeon).", "HSE06 single point in our DFT code, 2 runs (2 to 160 atoms): 7 to 110 s each on 16 vCPUs (AMD EPYC).", "HSE06 single point in our DFT code, 4 runs (160 to 161 atoms): 151 to 191 s each on 32 vCPUs (AMD EPYC).", "r²SCAN band edges of a bulk crystal in our DFT code, 4 runs (2 atoms): 4 to 9 s each on 16 vCPUs (AMD EPYC).", "HSE06 band edges of a bulk crystal in our DFT code, 2 runs (2 atoms): 6 to 13 s each on 16 vCPUs (AMD EPYC)."]}